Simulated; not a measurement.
{"film": "amorphous InGaZnO₄ (cooled at 3 K/ps)", "defect": "one added Cl", "series": "Added Cl atoms in amorphous InGaZnO₄ (cooled at 3 K/ps), from site to site", "method": "Plane-wave PAW DFT in our DFT code, at the one k-point (¼, ¼, ¼) and at the film's own fixed lattice. r²SCAN found the structures, with the middle of a smooth cutoff at 330 eV in the searches and then at 540 eV. HSE06, DD-PBE0 and HISS are single points at those structures, at 510 eV. DD-PBE0 has 1/ε∞ = 0.275 of exact exchange, by the film's calculated ε∞, and HISS is a double range-separated hybrid. An even number of electrons was relaxed without spin, and then tested for a lower magnetic state in r²SCAN, but not in the hybrids. \"HSE06, relaxed\" is no single point, but has each structure converged again in HSE06. At each charge DFT relaxed starting structures about the site. Where a first round of those gave a form of the wanted sort, with an even number of electrons, a learned potential proposed more. The lowest form of that sort was taken, which needn't be the lowest in the cell. Where hops were searched, it then settled, step by step, into any lower minimum that it reaches with its charge kept, either over less than 0.2 eV or, if that minimum is no hop away, by a way no higher than its lowest hop. The film wasn't annealed about it. Only the ion Cl⁻ was searched, between the film's atoms or in the place of an O that it pushes out. The first starts lay within about 3.5 Å of the chosen O, and were followed wherever they relaxed to. A formation energy has the Fermi level at the same method's conduction edge, counts Cl from ½Cl₂ at rest, and has Kumagai and Oba's correction for a charge's images. The edges are from a 2×2×2 mesh through Γ. Electrons that spread over more than a quarter of the atoms are the band's, and give no value. Atoms' charges and spins, lengths and harmonic wavenumbers are r²SCAN's, the last with all but the defect's own atoms held. A free energy adds the ideal gases, those atoms' modes and an O₂'s spin states, less the chosen O's three modes for each O of the film that those atoms include or replace, and no other change in the film's vibrations or edges. To see whether the glass itself had relaxed, each of r²SCAN's forms was undone and relaxed, which can miss a gain. A form one hop away wasn't, and may include one. It's the end of a hop that was recorded, and others may end lower. In, Ga and Zn count as bonded to O, F or N within 2.65, 2.35 and 2.5 Å, and to Cl within 0.35 more. Two anions are bonded within 2.1 Å, or 2.3 with Cl. A metal's count of O leaves out an added O₂. Its bond to O is broken or made if it passes that length by 0.15 Å on both sides. Coordinates are in Å from the middle of the defect's anions, or from the O that has most of a lone hole, as are a form's distances to the chosen site and to other forms. The film's change leaves out any atom that is added or taken out, with its bonds.", "film's_making": "The film is modelled by 8 cubic, periodic and stoichiometric cells of 168 atoms, with no surface and no hydrogen of their own. A learned potential cooled each from a melt, at 3 K/ps from 1,900 to 700 K, at no pressure. r²SCAN relaxed the cells to zero pressure, though a cube keeps a shear stress of about 1 GPa, and aged them: it put a vacancy (neutral, and +2) or a proton at each O, or a hydride beside each metal atom, relaxed, undid that and relaxed again, and kept any form that was over 0.04 eV lower with no O–O or metal–metal bond. A wider search can still find lower ones. A sputtered or ALD film isn't made so, and its structure may differ.", "known_errors": "At 30 sites of ten such defects in three compositions, r²SCAN's search was repeated with up to twice the starts and other random shakes. Of their 55 forms, 51 kept their energy within 0.05 eV. The other four differed by 0.3 to 0.5 eV (20 to 35% of r²SCAN's mean gap), two each way, so a search can miss a lower form. In cells four times as large, relaxed again in r²SCAN at the lower cutoff and with no new search, 55 formation energies moved by 0.13 eV, and 39 levels by 0.12 (root mean squares; both about 9% of that gap). Those of charged added O, of two holes and of two trapped electrons moved by up to 0.5. At the same structures, 16 r²SCAN levels differed in VASP by 0.04 eV, and 47 formation energies by 0.08 (root mean squares; 3 and 6% of that gap).", "lab_check": "No energy or level of this defect in an amorphous film was compared with a measurement, so those and their trends with composition are unchecked. In crystals, the enthalpies of making ZnCl₂, GaCl₃ and InCl₃ from their metals' oxides and Cl₂, with O₂ given off, were compared with measured ones, at 298 K and with r²SCAN's harmonic modes. HSE06's were 0.06 eV off for each Cl (a root mean square; 25% of these small enthalpies), within our bar of 0.2 eV, r²SCAN's 28%, DD-PBE0's 24% and HISS's 9%. HSE06's changes between metals were off by 12% of the measured changes, within our bar of 50%. None has dispersion, which would lower these open crystals, so errors may cancel there. HSE06's gap of amorphous InGaZnO₄ is 21% under measured ones, and DD-PBE0's and HISS's are 8 to 9% over.", "cell": {"atoms": "In24 Ga24 Zn24 O96", "side_Å": 12.9, "film's_density_g/cm³": 5.88}, "site": "cell 7, site 114, an O that was chosen at random, apart from its cell's others", "cell's_gap_eV": {"r²SCAN": 1.55, "HSE06": 2.64, "DD-PBE0": 3.58, "HISS": 3.56, "HSE06, relaxed": 2.7}, "calculated_static_permittivity_in_the_correction": 12.8, "charges": [{"charge": "−1", "starting_structures": "54", "it_is": "a chloride ion", "its_anions": [{"atom": "Cl", "its_metals_(and_how_many_O_each_has)": "Ga at 2.43 Å (4 O), In at 2.60 Å (5 O), Zn at 2.71 Å (4 O)", "Bader_charge_e": -0.68}], "from_the_chosen_site_Å": 4.59, "film's_change": {"furthest_move": "Zn by 1.39 Å", "move_over_0.5_Å": "3 Zn, 7 O, 1 Ga and 2 In", "bonds_broken": "2 In–O, 2 Ga–O and 3 Zn–O", "bonds_made": "1 In–O, 2 Ga–O and 4 Zn–O"}, "atoms_within_3.5_Å_xyz": "Cl 0.00 0.00 0.00; Ga 2.01 0.95 -0.98; In 0.30 -1.63 -2.00; Zn -2.40 -0.24 -1.24; O 2.57 1.12 0.79; O -1.14 0.13 2.68; O -1.76 -2.15 -1.04; O 2.22 -0.67 -1.87; O -2.80 1.11 0.05; Zn -0.19 -1.62 2.56; O -1.13 -0.13 -2.85; O 1.07 2.21 -1.88; O 1.68 -1.87 1.82; Ga -2.46 1.06 1.80; Ga 2.60 -0.36 2.08", "its_own_atoms'_wavenumbers_cm⁻¹": [257, 229, 152], "formation_energy_eV": {"r²SCAN": -0.93, "HSE06": -0.78, "DD-PBE0": -1.23, "HISS": -1.32, "HSE06, relaxed": -0.79}, "of_which_the_images'_correction_in_r²SCAN_eV": 0.07, "to_add_for_a_free_energy_eV": {"against": "1 bar of Cl₂"}}], "notes": ["At charge −1, this is the form into which it settled while its hops were searched, 0.17 eV under the first search's lowest in r²SCAN.", "At charge −1, the film doesn't go back once the defect is undone, but in r²SCAN stays 0.06 eV over where it began."], "note_on_the_runs": "A run of rough relaxations has up to four, with the time of all and the steps of the longest.", "run_times": ["rough r²SCAN relaxations of a search, in our DFT code, 18 runs (168 to 169 atoms): 119 to 1,269 s each on 4 vCPUs (AMD EPYC, AMD EPYC 9755, Intel Xeon).", "relaxations with a learned potential, and not DFT (169 atoms): 7 s on one shared H100.", "r²SCAN relaxation and single point, in our DFT code, 5 runs (168 to 169 atoms): 175 to 510 s each on 8 vCPUs (AMD EPYC, AMD EPYC 9755, Intel Xeon).", "single points in HSE06, DD-PBE0, HISS, with the search for lower states, in our DFT code, 2 runs (169 atoms): 39 to 63 s each on one H100.", "HSE06 relaxation and single point, in our DFT code, 2 runs (169 atoms): 22 to 27 s each on one H100.", "r²SCAN force constants by finite differences, in our DFT code, 3 runs (168 to 169 atoms): 211 to 740 s each on 8 vCPUs (AMD EPYC, AMD EPYC 9755, Intel Xeon).", "the molecule Cl₂ in each method, with its modes, in our DFT code (2 atoms): 314 s on 8 vCPUs (Intel Xeon).", "rough r²SCAN relaxations of a search, in our DFT code (168 atoms): 84 s on 8 vCPUs (AMD EPYC).", "single points in HSE06, DD-PBE0, HISS, with the search for lower states, in our DFT code (168 atoms): 48 s on one H200.", "HSE06 relaxation and single point, in our DFT code (168 atoms): 33 s on one H200.", "single points in r²SCAN, HSE06, DD-PBE0, HISS, with the search for lower states, in our DFT code (168 atoms): 124 s on one H200.", "single points in HSE06, with the search for lower states, in our DFT code (168 atoms): 36 s on one H200."]}